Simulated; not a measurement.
{"formula": "Cu2CoFe3(PO4)6", "space_group": "P1", "property": "Bader charges", "method": {"name": "r²SCAN+U (U = 3 eV on Cu, 2.3 eV on Co and 2.5 eV on Fe), with Bader's analysis of the density", "program": "our DFT code", "known_error": "In our tests on over 100 crystals, our DFT code's and VASP's mean charges of an element differed by 0.01 e in the median, and by about 0.3 e at most, in perchlorates, where our DFT code's match a calculation with all the electrons."}, "notes": ["Sites are numbered by element in the order of the structure's list, and are given only where an element's atoms differ by 0.05 e or more.", "A Bader charge is not an oxidation state: in a salt it's usually smaller, and in an alloy it also counts how the atoms share the space.", "Our own script averages the atoms' charges, and gives any maximum of the density on a bond between two like atoms of a non-metal or metalloid to those atoms.", "Electrons between the atoms, as in an electride, count as an atom's unless the density has a maximum there.", "The remaining notes are on the crystal's structure and ground state.", "r²SCAN+U can choose the wrong magnetic order, or give one to a crystal that really has none.", "With a U, an order of the d orbitals can distort a crystal far more than it really does."], "caution": "The crystal's structure or ground state is in some doubt; see the notes after the results.", "values": {"mean_charges_e": {"Cu": 1.38, "Co": 1.89, "Fe": 2.07, "P": 3.9, "O": -1.43}, "charges_of_unlike_sites_e": {"O1": -1.45, "O2": -1.35, "O3": -1.43, "O4": -1.44, "O5": -1.41, "O6": -1.46, "O7": -1.44, "O8": -1.47, "O9": -1.46, "O10": -1.42, "O11": -1.45, "O12": -1.47, "O13": -1.46, "O14": -1.45, "O15": -1.34, "O16": -1.41, "O17": -1.45, "O18": -1.43, "O19": -1.43, "O20": -1.31, "O21": -1.4, "O22": -1.44, "O23": -1.43, "O24": -1.46}, "mean_basin_volumes_Å3": {"Cu": 10.5, "Co": 7.5, "Fe": 7.3, "P": 2.8, "O": 15.0}}, "structure": {"cell": {"a": 8.247, "b": 8.336, "c": 8.533, "alpha": 117.76, "beta": 92.53, "gamma": 118.09}, "sites": [["Cu", "1a", 0, 0, 0], ["Cu", "1a", 0.4959, 0.9899, 0.4865], ["Co", "1a", 0.852, 0.2766, 0.1409], ["Fe", "1a", 0.1398, 0.7011, 0.8409], ["Fe", "1a", 0.3583, 0.2878, 0.643], ["Fe", "1a", 0.6393, 0.7048, 0.3489], ["P", "1a", 0.0589, 0.7822, 0.5236], ["P", "1a", 0.2413, 0.4775, 0.0305], ["P", "1a", 0.4534, 0.1992, 0.2419], ["P", "1a", 0.5463, 0.7872, 0.7435], ["P", "1a", 0.7561, 0.5278, 0.9646], ["P", "1a", 0.9437, 0.2046, 0.4596], ["O", "1a", 0.0222, 0.5679, 0.3713], ["O", "1a", 0.0654, 0.8137, 0.7181], ["O", "1a", 0.0786, 0.2962, 0.0475], ["O", "1a", 0.1046, 0.1782, 0.5118], ["O", "1a", 0.1731, 0.5997, 0.9885], ["O", "1a", 0.2532, 0.0288, 0.081], ["O", "1a", 0.2602, 0.9661, 0.5494], ["O", "1a", 0.3116, 0.3675, 0.8809], ["O", "1a", 0.3886, 0.8123, 0.8139], ["O", "1a", 0.3989, 0.6583, 0.2261], ["O", "1a", 0.4488, 0.1657, 0.4065], ["O", "1a", 0.4991, 0.4232, 0.3073], ["O", "1a", 0.5054, 0.5629, 0.6725], ["O", "1a", 0.5555, 0.8269, 0.5826], ["O", "1a", 0.5938, 0.3329, 0.7732], ["O", "1a", 0.6117, 0.171, 0.1716], ["O", "1a", 0.6935, 0.6478, 0.1156], ["O", "1a", 0.7411, 0.0249, 0.4374], ["O", "1a", 0.7453, 0.9585, 0.906], ["O", "1a", 0.8251, 0.4117, 0.0143], ["O", "1a", 0.8948, 0.8103, 0.4853], ["O", "1a", 0.9114, 0.6974, 0.9333], ["O", "1a", 0.9375, 0.1714, 0.2666], ["O", "1a", 0.9775, 0.4201, 0.6103]], "relaxed_in": "r²SCAN+U (U = 3 eV on Cu, 2.3 eV on Co and 2.5 eV on Fe)", "starting_structure": "a calculated one from the Materials Project"}, "ground_state": {"method": "r²SCAN+U", "program": "our DFT code", "energy_above_hull_meV_per_atom": 96, "magnetic_order": "ferrimagnetic", "kind_of_order_is_decided_in_this_method": false}, "notes_on_the_results": {"notes": ["The remaining notes are on the crystal's structure and ground state.", "The crystal's relaxation began in space group R3 with 36 atoms in the primitive cell, and didn't keep that symmetry.", "The magnetic order is undecided, since the lowest states are too close to rank with confidence.", "The ground state's Fermi level lies about 0.3 eV below a gap of about 1.3 eV, with 2 holes between them for every 36 atoms.", "The crystal comes out as a metal with its U, which suits insulators: a U favours moments, and an order of charges or orbitals that would open a gap can be missed."]}, "run_times": {"this_property": ["Our DFT code, r²SCAN+U single point with Bader charges (36 atoms, 210 k-points, spin-polarised): 11 min on 16 vCPUs (AMD EPYC)."]}}